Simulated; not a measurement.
{"formula": "V5CrGa2", "space_group": "I4/mmm", "property": "electric field gradients and quadrupole couplings", "method": {"name": "r²SCAN", "program": "dft", "known_error": "In our tests on 74 crystals, none a known magnet or with a U, 83 quadrupole couplings lay typically 10% from the measured ones, but small ones can be far off, and in four salts with nearly degenerate d orbitals Fe's Mössbauer splittings were mostly 1.6 to 3 times too large."}, "notes": ["The gradients are for atoms at rest. Vzz is the tensor's principal value of largest size. A coupling is the size of eQVzz/h, for the isotope's tabulated quadrupole moment Q (Stone, IAEA, INDC(NDS)-0833, 2021). A site's number counts its element's sites in the structure's order.", "The gradients are those of the magnetic state, whose order, uneven filling of the orbitals or slight distortion can give a site a gradient or an asymmetry that the structure's symmetry forbids. Where it makes a site's atoms differ, the largest is given. An NQR line leaves out the hyperfine field of that order, which would split it.", "The remaining notes are on the crystal's structure and ground state.", "r²SCAN puts the magnetic metals Cr, Fe and Co too low in energy beside many of their compounds, so one that has been made can seem unstable, most of all where that element is among its competing phases.", "r²SCAN can give a metal moments that are too large, or that the real one lacks, and can choose the wrong order."], "caution": "Some of these results are doubtful; see the notes after them.", "values": {"sites": {"V1": {"Vzz_1e21_V_per_m2": 3.55, "asymmetry": 0.0, "isotope": "51V", "quadrupole_coupling_size_MHz": 4.46, "highest_NQR_line_MHz": 0.956}, "V2": {"Vzz_1e21_V_per_m2": -2.07, "asymmetry": 0.14, "isotope": "51V", "quadrupole_coupling_size_MHz": 2.6, "highest_NQR_line_MHz": 0.556}, "Cr": {"Vzz_1e21_V_per_m2": 4.49, "asymmetry": 0.0, "isotope": "53Cr", "quadrupole_coupling_size_MHz": 16.3, "highest_NQR_line_MHz": 8.14}, "Ga": {"Vzz_1e21_V_per_m2": -4.12, "asymmetry": 0.0, "Vzz_axis": "along c (along its bonds to Cr and V)", "isotope": "69Ga", "quadrupole_coupling_size_MHz": 17.0, "highest_NQR_line_MHz": 8.52}}}, "structure": {"cell": {"a": 4.316, "c": 11.466}, "sites": [["V", "2a", 0, 0, 0], ["V", "8g", 0, 0.5, 0.1163], ["Cr", "2b", 0, 0, 0.5], ["Ga", "4e", 0, 0, 0.2502]], "relaxed_in": "r²SCAN", "starting_structure": "a calculated one from the Alexandria database"}, "ground_state": {"method": "r²SCAN", "program": "dft", "energy_above_hull_meV_per_atom": 74, "magnetic_order": "antiferromagnetic"}, "notes_on_the_results": {"notes": ["By Löwdin's projections, Ga's p orbital along the axis of Vzz holds 1.00 electrons, and the two across it 0.86 each on average. These counts move charge from anions to cations, so they compare only between sites with like neighbours, and to about 0.03 electron. In our tests an imbalance of under 0.2 electron followed the gradient poorly.", "At V1, V2 and Cr, a coarser mesh of k-points may change the gradient by up to a quarter, or by 0.04 × 10²¹ V/m² where it is small.", "The remaining notes are on the crystal's structure and ground state.", "Another structure of this formula, one from OQMD in space group P-4m2, lies 31 meV per atom below the crystal."]}, "run_times": {"this_property": ["r²SCAN single point with electric field gradients, 2 runs (8 atoms, spin-polarised): 90 s (4,000 k-points) and 2.0 min (1,728 k-points) on 16 vCPUs.", "r²SCAN single point (8 atoms, 864 k-points, spin-polarised): 5.2 min on 4 vCPUs (Intel Xeon).", "Together these used 77 vCPU-minutes."]}}